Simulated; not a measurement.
{"formula": "YNiNpO6", "space_group": "P-31c", "property": "electric field gradients and quadrupole couplings", "method": {"name": "r²SCAN+U (U = 2.4 eV on Ni and 1 eV on Np)", "program": "our DFT code", "known_error": "In our tests on 74 crystals, none a known magnet or with a U, 83 quadrupole couplings lay typically 10% from the measured ones, but small ones can be far off, and in four salts with nearly degenerate d orbitals Fe's Mössbauer splittings were mostly 1.6 to 3 times too large."}, "notes": ["The gradients are for atoms at rest. Vzz is the tensor's principal value of largest size. A coupling is the size of eQVzz/h, for the isotope's tabulated quadrupole moment Q (Stone, IAEA, INDC(NDS)-0833, 2021).", "Spin–orbit coupling is left out, which can move the gradients at and beside Np. In our tests it moved some heavy elements' by next to nothing, and Bi's in Bi₂Se₃ by over half.", "The gradient at Ni is less sure than the known error says. In our repeats of gradients over 0.3 × 10²¹ V/m² that passed our other checks, our DFT code's and VASP's sizes differed by over a quarter at 17 of 48 sites of Ni and 12 of 44 of Ir, against 4% of all others.", "The gradients are those of the magnetic state, whose order, uneven filling of the orbitals or slight distortion can give a site a gradient or an asymmetry that the structure's symmetry forbids. Where it makes a site's atoms differ, the largest is given. An NQR line leaves out the hyperfine field of that order, which would split it.", "The remaining notes are on the crystal's structure and ground state.", "In our tests on oxides of divalent Mn or Ni, the gap in r²SCAN with a U was mostly too narrow, by up to 1.8 eV.", "With spin–orbit coupling a gap in r²SCAN+U is usually too narrow, so it needn't be nearer the real one than the gap without.", "r²SCAN+U can choose the wrong magnetic order, or give one to a crystal that really has none."], "caution": "The crystal's structure or ground state is in some doubt; see the notes after the results.", "structure": {"cell": {"a": 5.243, "c": 9.915}, "sites": [["Y", "2b", 0, 0, 0], ["Ni", "2c", "1/3", "2/3", 0.25], ["Np", "2d", "2/3", "1/3", 0.25], ["O", "12i", 0.0075, 0.3534, 0.6373]], "relaxed_in": "r²SCAN+U (U = 2.4 eV on Ni and 1 eV on Np)", "starting_structure": "a calculated one from the Alexandria database"}, "values": {"sites": {"Y": {"Vzz_1e21_V_per_m2": -2.83, "asymmetry": 0.0}, "Ni": {"Vzz_1e21_V_per_m2": -0.82, "asymmetry": 0.0, "isotope": "61Ni", "quadrupole_coupling_size_MHz": 3.23, "highest_NQR_line_MHz": 1.61}, "Np": {"Vzz_1e21_V_per_m2": null}, "O": {"Vzz_1e21_V_per_m2": -3.66, "asymmetry": 0.67, "Vzz_axis": "at 88° to its shortest bond (to Np)", "isotope": "17O", "quadrupole_coupling_size_MHz": 2.27, "highest_NQR_line_MHz": 0.634}}}, "ground_state": {"method": "r²SCAN+U", "program": "our DFT code", "energy_above_hull_meV_per_atom": 67, "magnetic_order": "antiferromagnetic", "kind_of_order_is_decided_in_this_method": false}, "notes_on_the_results": {"notes": ["In 10²¹ V/m², Vzz comes out as +9.6 (asymmetry 0.00) at Np. That isn't given as a value, since the f shell may be partly filled, and this calculation can't be relied on for which of its orbitals are filled.", "By Löwdin's projections, O's p orbital along the axis of Vzz holds 1.66 electrons, and the two across it 1.58 each on average. These counts move charge from anions to cations, so they compare only between sites with like neighbours, and to about 0.03 electron. In our tests an imbalance of under 0.2 electron followed the gradient poorly.", "The remaining notes are on the crystal's structure and ground state.", "The magnetic order is undecided, since the lowest states are too close to rank with confidence.", "The gap depends on the order: in r²SCAN+U and on the same k-points, another state, with a net moment of 2.0 μB per formula unit, has a gap that is 0.07 eV narrower."]}, "run_times": {"this_property": ["Our DFT code, r²SCAN+U single point with electric field gradients (18 atoms, 196 k-points, spin-polarised): 47 s on 16 vCPUs (Intel Xeon).", "Our DFT code, r²SCAN+U single point (18 atoms, 196 k-points, spin-polarised): 19 s on 16 vCPUs (AMD EPYC).", "Together these used 18 vCPU-minutes."]}}